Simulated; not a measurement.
{"formula": "Pd4AgGa", "space_group": "Cmmm", "property": "plasma frequency and Fermi velocity", "method": {"name": "r²SCAN", "program": "The DFT code and BoltzTraP2 26.3.1", "known_error": "In our tests on 28 metals, its plasma frequencies missed the measured ones by 13% in the median and were mostly too high, most of all in the magnets Fe and FeSn, at 1.7 and 2.6 times the measured."}, "notes": ["BoltzTraP2 interpolated the bands from 2529 irreducible k-points. The sums over the Fermi surface are at 300 K, without spin–orbit coupling. The plasma frequency is Drude's, unscreened. All electrons are taken to have one mean free path λ, which isn't calculated. Correlations that make electrons heavier are left out."], "structure": {"cell": {"a": 4.143, "b": 10.63, "c": 4.112}, "sites": [["Pd", "4i", 0, 0.3392, 0], ["Pd", "4j", 0, 0.162, 0.5], ["Ag", "2a", 0, 0, 0], ["Ga", "2c", 0.5, 0, 0.5]], "relaxed_in": "r²SCAN", "starting_structure": "a calculated one from the Alexandria database"}, "values": {"plasma_frequency_eV": 5.45, "rms_fermi_velocity_1e5_m_per_s": 6.93, "resistivity_times_mean_free_path_1e-16_ohm_m2": 12.3, "lowest_plasma_frequency_eV": 4.67, "highest_plasma_frequency_eV": 5.97, "resistivity_times_mean_free_path_along_best_axis_1e-16_ohm_m2": 10.4, "resistivity_times_mean_free_path_along_worst_axis_1e-16_ohm_m2": 15.3}, "ground_state": {"method": "r²SCAN", "program": "dft", "energy_above_hull_meV_per_atom": 65, "magnetic_order": "none"}, "notes_on_the_results": {"notes": ["The plasma frequency is 5.97 eV along a, 5.63 along b and 4.67 along c, with a root mean square of 5.45. On their own k-mesh, these sums have 0.36 states per eV and atom at the Fermi level.", "The resistivity times λ is 10.4 × 10⁻¹⁶ Ω m² along a, 12.1 along b and 15.3 along c, with a harmonic mean of 12.3."]}, "run_times": {"this_property": ["r²SCAN single point with band energies, 4 runs (6 atoms, 480 k-points): from 14 s (bands at 156 k-points) to 26 s (bands at 320 k-points) on 4 vCPUs (AMD EPYC), summing to 89 s.", "r²SCAN single point with band energies, 4 runs (6 atoms, 480 k-points): from 9 s (bands at 375 k-points) to 14 s (bands at 1,265 k-points) on 16 vCPUs (AMD EPYC), summing to 46 s.", "BoltzTraP2, band interpolation and Boltzmann transport, 4 runs (6 atoms, 5 bands): from 9 s (156 irreducible k-points) to 44 s (2,529 irreducible k-points) on 4 vCPUs (AMD EPYC), summing to 75 s.", "Together these used 23 vCPU-minutes."]}}